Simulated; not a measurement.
{"formula": "AuAs2", "space_group": "Pnnm", "property": "optical response and colour of a metal", "method": {"name": "r²SCAN", "program": "dft", "known_error": "In our tests on 21 metals, its reflectance near 633 nm missed the measured one by 4 percentage points in the median, but by 19 to 28 in copper, TiN and AuAl₂, and in an earlier test by 38 in VN."}, "notes": ["The spectrum is that of independent particles, without local fields or spin–orbit coupling. The free electrons' damping isn't calculated, but taken as 0.1 eV. The transitions between bands are smeared by 0.1 eV, and their lifetimes, which would smooth peaks and dips, are left out.", "A reflectance is a flat surface's at normal incidence, and the colour is that of its mirror reflection in daylight. They and ε are means over polarisations. The film is free-standing and has that mean ε, and the sunlight is AM1.5G. The sphere is far smaller than the wavelength, and a value for a range is a mean over photon energy. The dip is the lowest clear local minimum from 390 to 750 nm, and its place is only rough.", "r²SCAN puts the filled d bands of Au too high, so any transitions from them begin too low, in a true metal by some tenths of an eV.", "The lowest plasmon is taken as the first energy at which ε₁ rises through zero with an ε₂ under 2, or under 5 if that zero is sharp. The strongest peak of energy loss can lie far higher. Over 8 eV ε₁ often grazes zero, so the plasmon can be many eV wide, and another zero could have counted. Its energy hasn't been tested against measurement."], "caution": "The crystal's structure or ground state is in some doubt; see the notes after the results.", "structure": {"cell": {"a": 4.947, "b": 6.258, "c": 4.078}, "sites": [["Au", "2a", 0, 0, 0], ["As", "4g", 0.1989, 0.3836, 0]], "relaxed_in": "r²SCAN", "starting_structure": "a calculated one from the Alexandria database"}, "values": {"unscreened_plasma_energy_of_free_electrons_eV": 5.35, "least_unscreened_plasma_energy_over_polarisations_eV": 4.91, "polarisation_of_plasmon_and_onset": "along b", "lowest_plasmon_eV": 17.59, "interband_onset_eV": null, "reflectance_percent": {"450 nm": 58, "550 nm": 57, "633 nm": 55, "650 nm": 55}, "permittivity_at_633_nm": {"ε1": 1.8, "ε2": 24}, "dip_in_reflectance": {"wavelength_nm": 620, "reflectance_percent": 55}, "interband_ε2": {"0.5 eV": 17, "0.75 eV": 23, "1 eV": 25, "1.25 eV": 25, "1.5 eV": 26, "2 eV": 23, "3 eV": 17, "5 eV": 7.2}, "colour_CIELAB": {"L*": 80, "a*": -2, "b*": -1, "C*": 2}, "sunlight_absorbed_by_an_opaque_piece_percent": 41, "daylight_through_a_10_nm_film_percent": 18, "width_of_hyperbolic_range_eV": 0.0, "absorption_of_a_small_sphere_in_water_um2_per_um3": {"400 to 700 nm": 13, "700 to 1350 nm": 5.3}, "mean_interband_ε2_from_800_to_2500_nm": 24}, "ground_state": {"method": "r²SCAN", "program": "dft", "energy_above_hull_meV_per_atom": 59, "magnetic_order": "none"}, "notes_on_the_results": {"notes": ["The free electrons' plasma energy is 5.35 eV (5.3 along a, 5.8 along b and 4.9 along c). The plasmon is given for light polarised along b, where the crystal conducts best. That polarisation's ε₁ first rises through zero at 1.31 eV, but with an ε₂ of 20 that is too damped to count as a plasmon. The lowest zero that is sharp, or has little loss, is the plasmon at 17.59 eV.", "Up to 8 eV, the mean ε₂ of the transitions between bands has a local peak of 26 at 1.6 eV. For light polarised along b, the ε₂ of the transitions between bands is already over 1 at 0.3 eV, the lowest energy that is looked at, so no onset is given. A clear window, in which it stays under 1 just above the plasmon, is looked for only where the plasmon lies under 5 eV.", "At 633 nm, depending on the polarisation, it reflects 57% along a, 53% along b and 56% along c, a contrast of 5 points by the unrounded values.", "The absorption of a small sphere of it in water has no strong, clear peak between 0.5 and 5 eV, but rises to 73 μm² per μm³ by 5 eV. The sphere's plasmon needs ε₁ near −3.5 and a small ε₂.", "From 0.84 eV to 1.30 eV, ε₁ is negative for one polarisation and positive for another, and that is the widest of several such stretches. But to count as hyperbolic it has to be larger in size than ε₂ in both, and no such range is 0.05 eV wide. Within that stretch it comes nearest at 0.96 eV, where ε is 11 + 34i along a, −13 + 20i along b and −6.4 + 27i along c.", "The remaining notes are on the crystal's structure and ground state.", "Another structure of this formula, one built by analogy with a form of AuGeAs, in space group C2/c, lies 54 meV per atom below the crystal."]}, "run_times": {"this_property": ["r²SCAN single point with independent-particle optics (6 atoms, 480 k-points, 240-point k-mesh for the optics, 87 bands, k·p interpolation between the k-points): 56 s on 4 vCPUs (Intel Xeon)."]}}